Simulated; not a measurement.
{"title": "GaCl(g) → GaCl*, on H-covered GaP(001)-2×2", "sort": "adsorption of a growth species", "process": "epitaxy on GaP from the vapour, or its doping, pretreatment or contamination", "equation": "GaCl(g) → GaCl*", "surface": "H-covered GaP(001)-2×2: rows of P dimers. One atom of each dimer bears H. In the equation, * marks a group on the surface.", "molecules": ["gallium monochloride"], "series": [{"series": "adsorption of a growth species, as the reaction changes (crystal: GaP; face: (001)-2×2; cover: H)", "what_changes": "the reaction", "here": "GaCl(g) → GaCl*"}, {"series": "adsorption of a growth species, as the crystal changes (reaction: GaCl(g) → GaCl*; face: (001)-2×2; cover: H)", "what_changes": "the crystal", "here": "GaP"}], "method": {"slab": "The slab has 7 atomic layers, and was built at the bulk's r²SCAN+rVV10 lattice constants. Its lowest two layers are held, as is the underside's ending of H on three dangling bonds in four. The top's reconstruction and cover were chosen, and weren't tested against others. For this record DFT relaxed all but the 28 held atoms of the slab's 72 (Ga₂₄P₃₂H₁₆), in a periodic cell of 10.87 by 10.87 Å at 90° (1.18 nm²) that is 25 Å high. Any DFT that went into making the slab beforehand, as for its lattice constants, was done in our DFT code, another plane-wave PAW code.", "dft": "Plane-wave PAW DFT in VASP 6.6.1, with a cutoff of 500 eV, a 2×2 mesh of k-points shifted from Γ by 0.5 and 0.5 of a step, Gaussian smearing of 0.02 eV and a dipole correction. Each gas is one molecule in a box, at the same cutoff. The PAW datasets are VASP's Cl_h, Ga_d, H_GW and P_h, whose projectors are applied in real space on slabs. Structures were converged on r²SCAN+rVV10's own forces, to 0.03 eV/Å unless a doubt says otherwise, by our optimiser, in which a learned potential only chooses the next point. Each energy is then a single point from a fresh start, with its total moment held at a whole number. Where a closed shell on a slab had orbitals that polarise easily, or a narrow gap, a start with opposed moments was tried too, and a triplet if that won, if the gap was narrow or, in r²SCAN+rVV10, if one atom had filled and empty levels close together. A molecule with a small gap was tried at other total moments. Other methods began from r²SCAN+rVV10's moments, and on a slab kept an open shell's total. The lowest state is given, and that search can miss a lower one. The values in HSE06-D3(BJ), rev-vdW-DF2 and RPBE are such single points on r²SCAN+rVV10's structures, and not those methods' own minima or saddles. RPBE has no dispersion term, so can put a state that dispersion binds, as it does a large adsorbed molecule, far too high. Short launches in RPBE start each run, seed its spins, and print the charges of r²SCAN+rVV10's orbitals, which they then hold still. Their energies and forces, of which VASP can warn, aren't used.", "search": "Where a state's sites or forms were searched, that was done with the potential PET-MAD (PET-MAD-S 1.6, learned from r²SCAN without spin), with D3(BJ) added. DFT relaxed the lowest few, and its lowest is given, passing over any that were seen to have split or swapped atoms. A lower form may exist. Further starts, with the atom inside an opened dimer, were built by rule. The potential also began with the molecule inside the surface's bonds, and from the forms that like molecules took on like faces."}, "known_errors": ["This sort of step hasn't been checked against measurements. Where 17 of our saddles' energies from the gas were set against experiments, mostly for small molecules on silicon and metals, r²SCAN+rVV10 was off by 0.38 eV on average (70% of their mean size), and too low in 16. On the same structures the error was 0.30 eV (55%) in rev-vdW-DF2, 0.28 eV (51%) in RPBE. These checks, and any counts of repeated searches, are from calculations in our DFT code, another code. On our DFT code's structures for 81 cases, VASP's barriers and energies differed from that code's by a mean 0.016 eV in r²SCAN+rVV10 (1.4% of their mean size), by 0.009 eV or less in HSE06-D3(BJ) and RPBE (under 1%), and by 0.031 eV in rev-vdW-DF2 (3%). In the 38 quickest of 64 cases that were repeated whole, r²SCAN+rVV10's values differed by a median 0.013 eV (1%). But three of those searches ended with another path or site, and had values up to fourfold, or 1.5 eV, apart.", "In our DFT code, a finer k-mesh moved barriers and reaction energies by under 0.01 eV on average (under 1%), and by 0.17 eV at most.", "Energies are electronic ones, extrapolated to no smearing, with no zero-point, thermal or entropy terms and no spin–orbit coupling. They hold for this slab and coverage, and the slab's size wasn't varied for this case."], "doubts": ["Some of these results are doubtful; see the notes after them."], "values": [{"quantity": "adsorption energy", "definition": "The energy with the molecule in the lowest place that was found, less that of the surface and the molecule apart, so it's negative where it binds. No path from the gas was calculated. Forms in which its metal takes a lattice atom's site, or its ligand passes to the surface, can lie lower, and were passed over. Forms in which it takes a covering atom from the surface, which can lie lower, were passed over.", "eV": {"r²SCAN+rVV10": -1.64, "HSE06-D3(BJ)": -1.69, "rev-vdW-DF2": -1.22, "RPBE": -0.76}, "agreement": "The slab's 3 methods with dispersion agree on the sign, and span 0.47 eV, or 29% of r²SCAN+rVV10's value. RPBE, without dispersion, has the same sign as r²SCAN+rVV10."}], "notes": ["HSE06-D3(BJ)'s exact exchange is on VASP's coarser grid (PRECFOCK = Fast). "], "states": {"about": "All of these are r²SCAN+rVV10's, unless a key names another method. An atom's number is its place in the cell, and a bonded neighbour is any atom within about 1.3 times the sum of the covalent radii, which at a saddle can be a mere contact. A slab's gap and edges are those of the whole thin slab at its k-points, surface states and underside included, so they aren't the material's own. Those points omit Γ, so they can overstate even the slab's gap, and serve only to compare states. Where a molecule has no bound empty level, its LUMO is a state of its box. The dipole is the whole cell's, and is positive where its positive end is on top. Bader's charges are left out where their basins were doubtful, and on a slab with covalent bonds between like atoms, where their signs can mislead. Hirshfeld's are on another scale, and are usually several times smaller. ", "each": [{"state": "the surface", "formula": "Ga₂₄P₃₂H₁₆", "forms_relaxed_by_dft": 1, "gap_eV": {"r²SCAN+rVV10": 1.89, "HSE06-D3(BJ)": 2.46}, "band_edges_from_the_vacuum_eV": {"r²SCAN+rVV10": {"highest_filled": -5.05, "lowest_empty": -3.16}, "HSE06-D3(BJ)": {"highest_filled": -5.35, "lowest_empty": -2.9}}, "dipole_e_Å": -0.24}, {"state": "GaCl in the gas", "formula": "GaCl", "bonded_neighbours_Å": {"Ga1": "Cl2 2.21", "Cl2": "Ga1 2.21"}, "hirshfeld_charges_e": {"Ga1": 0.28, "Cl2": -0.28}, "homo_lumo_gap_eV": {"r²SCAN+rVV10": 4.63, "HSE06-D3(BJ)": 5.14}}, {"state": "GaCl on the surface", "formula": "Ga₂₅P₃₂H₁₆Cl", "forms_relaxed_by_dft": 11, "bonded_neighbours_Å": {"Ga73": "Cl74 2.14, P5 2.26, P4 2.31", "Cl74": "Ga73 2.14"}, "hirshfeld_charges_e": {"Ga73": 0.29, "Cl74": -0.2}, "gap_eV": {"r²SCAN+rVV10": 1.82, "HSE06-D3(BJ)": 2.38}, "band_edges_from_the_vacuum_eV": {"r²SCAN+rVV10": {"highest_filled": -5.54, "lowest_empty": -3.72}, "HSE06-D3(BJ)": {"highest_filled": -5.85, "lowest_empty": -3.47}}, "dipole_e_Å": -0.54, "positions_Å": "P4 6.75 4.20 14.97; P5 3.91 7.04 15.24; Ga73 5.35 5.58 16.19; Cl74 5.53 5.33 18.30"}]}, "notes_on_the_results": {"doubts": ["With the molecule on it, the slab's own P4–P5 parted, so the adsorption energy includes that opening."]}, "run_times": ["relaxations with the learned potential PET-MAD and D3(BJ), 2 runs (74 atoms): 58 to 242 s each on 8 vCPUs (AMD EPYC, Intel Xeon).", "r²SCAN+rVV10 relaxation in VASP, with the learned potential PET-MAD choosing the steps, 12 runs (72 to 74 atoms): 555 to 3,455 s each on 32 vCPUs (AMD EPYC, Intel Xeon).", "r²SCAN+rVV10 single point in VASP, after a rough start in RPBE, 12 runs (72 to 74 atoms): 333 to 685 s each on 32 vCPUs (AMD EPYC, Intel Xeon).", "rev-vdW-DF2 single point in VASP, after a rough start in RPBE, 2 runs (72 to 74 atoms): 294 to 365 s each on 16 vCPUs (AMD EPYC).", "RPBE single point in VASP, after a rough start in RPBE, 2 runs (72 to 74 atoms): 258 to 302 s each on 16 vCPUs (AMD EPYC).", "HSE06-D3(BJ) single point in VASP, after a rough start in RPBE, 2 runs (72 to 74 atoms): 1,102 to 2,127 s each on 32 vCPUs (AMD EPYC).", "r²SCAN+rVV10 relaxation of a molecule in VASP, with the learned potential PET-MAD choosing the steps (2 atoms): 158 s on 8 vCPUs (AMD EPYC).", "r²SCAN+rVV10 single point of a molecule in VASP, after a rough start in RPBE (2 atoms): 181 s on 8 vCPUs (AMD EPYC).", "rev-vdW-DF2 single point of a molecule in VASP, after a rough start in RPBE (2 atoms): 80 s on 8 vCPUs (AMD EPYC).", "RPBE single point of a molecule in VASP, after a rough start in RPBE (2 atoms): 27 s on 8 vCPUs (AMD EPYC).", "HSE06-D3(BJ) single point of a molecule in VASP, after a rough start in RPBE (2 atoms): 45 s on 8 vCPUs (AMD EPYC)."]}